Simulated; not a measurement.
{"material": "amorphous Ba₀.₇Al₀.₃O₁.₁₅ on GaN", "family": "amorphous insulators on GaN and silicon carbide", "design": {"channel": "GaN", "host": "Ba", "guest": "Al", "share": 0.3, "nitrogen": 0}, "what": "one periodic stack of amorphous Ba₀.₇Al₀.₃O₁.₁₅ and GaN(0001), with two interfaces", "formula": "Al14Ba33Ga120H18N120O63", "method": "Quenched from the melt with the learned potential PET-MAD, and partly relaxed in r²SCAN with the channel's inner planes held. The barriers use this stack's line-up, HSE06 edges for the channel, and dielectric-dependent PBE0 edges for the vibrating glass. The channel is two mirrored halves, whose backs are capped with hydrogen and face each other across a gap.", "check_against_measurements": {"summary": "Barriers for holes were compared with 18 photoemission values from three groups, mostly of simple oxides on GaN. A change of insulator within one group's values was 0.63 eV off, against 1.03 eV for predicting no change, but among the metal oxides alone it was hardly better than predicting no change. Barriers for electrons failed the same check (1.6 eV off, no better than no change), and oxynitrides, the interface's own dipole and the other properties are unchecked.", "properties": {"barrier for holes": {"bar": "missed, with an error in a change of 0.63 eV, where 0.5 was allowed and predicting no change gives 1.03", "least_change_taken_as_resolved": "0.65 eV"}}, "failed": {"barrier for electrons": "an error in a change of 1.63 eV, against a bar of 0.50 and 1.60 for predicting no change"}}, "known_limit": "Against 12 measured cases on GaN and SiC, ten of this method's conduction edges were within about 0.8 eV, as often high as low. MgO's was about 3 eV too low, and that of an oxide of Al and Ti 1.5 eV too high. So a change in the barrier for electrons between insulators was no better than predicting none.", "caveats": ["By our own rule, a cell is partly crystallised if its cations' strongest Bragg peak is over half a perfect crystal's. Glassy ones have 0.15 to 0.4 of it, and some lie between.", "The hybrid's gaps of these glasses can miss those of real films by about 2 eV either way. Silica's is 9.9 eV against a measured 8.9 (Afanas'ev and Stesmans, 2000), and MgO's barriers on GaN are 2.3 eV for holes and 0.1 for electrons, against a measured 1.2 and 2.8 (Supardan and colleagues, 2019)."], "quench_ps": 13.8, "partly_crystallised": false, "strongest_bragg_peak_of_the_cations": 0.22, "barriers_ev": {"electrons": 1.596, "holes": -0.026}, "r2scan_gap_at_one_k_point_ev": 1.585, "largest_force_left_ev_angstrom": 0.363, "structure_from_learned_potential": {"lattice_angstrom": [[9.567, 5.524, 0.0], [-9.567, 5.524, 0.0], [0.0, 0.0, 51.251]], "sites_fractional": [["Ga", 0.0076, 0.5008, 0.5518], ["Ga", 0.172, 0.8337, 0.5468], ["Ga", 0.004, 0.9997, 0.5496], ["Ga", 0.1696, 0.3337, 0.5468], ["Ga", 0.354, 0.673, 0.5467], ["Ga", 0.3356, 0.1688, 0.5453], ["Ga", 0.5019, 0.5076, 0.5419], ["Ga", 0.6484, 0.8168, 0.5452], ["Ga", 0.505, 0.0089, 0.5457], ["Ga", 0.6738, 0.3384, 0.5487], ["Ga", 0.8377, 0.673, 0.5484], ["Ga", 0.8318, 0.1618, 0.5479], ["N", 0.1767, 0.6652, 0.5367], ["N", 0.3373, 0.0042, 0.5338], ["N", 0.1668, 0.1657, 0.5344], ["N", 0.3327, 0.4998, 0.5333], ["N", 0.5019, 0.8451, 0.5326], ["N", 0.5048, 0.3388, 0.5358], ["N", 0.6707, 0.6661, 0.5327], ["N", 0.8282, 0.9892, 0.5372], ["N", 0.6718, 0.1729, 0.5344], ["N", 0.8415, 0.5051, 0.5367], ["N", 0.0059, 0.8364, 0.5353], ["N", 0.0, 0.3308, 0.5363], ["Ga", 0.1672, 0.6655, 0.4977], ["Ga", 0.3335, 0.9997, 0.4961], ["Ga", 0.1658, 0.1659, 0.4966], ["Ga", 0.3318, 0.4997, 0.4954], ["Ga", 0.4998, 0.8349, 0.4953], ["Ga", 0.5013, 0.3331, 0.4964], ["Ga", 0.6689, 0.6675, 0.4952], ["Ga", 0.8335, 0.9989, 0.4976], ["Ga", 0.6677, 0.1676, 0.4966], ["Ga", 0.8352, 0.501, 0.498], ["Ga", 0.0007, 0.8342, 0.4972], ["Ga", 0.9996, 0.3337, 0.4976], ["N", 0.0, 0.5, 0.4843], ["N", 0.1667, 0.8333, 0.4843], ["N", 0.0, 0.0, 0.4843], ["N", 0.1667, 0.3333, 0.4843], ["N", 0.3333, 0.6667, 0.4843], ["N", 0.3333, 0.1667, 0.4843], ["N", 0.5, 0.5, 0.4843], ["N", 0.6667, 0.8333, 0.4843], ["N", 0.5, 0.0, 0.4843], ["N", 0.6667, 0.3333, 0.4843], ["N", 0.8333, 0.6667, 0.4843], ["N", 0.8333, 0.1667, 0.4843], ["Ga", 0.0, 0.5, 0.4461], ["Ga", 0.1667, 0.8333, 0.4461], ["Ga", 0.0, 0.0, 0.4461], ["Ga", 0.1667, 0.3333, 0.4461], ["Ga", 0.3333, 0.6667, 0.4461], ["Ga", 0.3333, 0.1667, 0.4461], ["Ga", 0.5, 0.5, 0.4461], ["Ga", 0.6667, 0.8333, 0.4461], ["Ga", 0.5, 0.0, 0.4461], ["Ga", 0.6667, 0.3333, 0.4461], ["Ga", 0.8333, 0.6667, 0.4461], ["Ga", 0.8333, 0.1667, 0.4461], ["N", 0.1667, 0.6667, 0.4336], ["N", 0.3333, 1.0, 0.4336], ["N", 0.1667, 0.1667, 0.4336], ["N", 0.3333, 0.5, 0.4336], ["N", 0.5, 0.8333, 0.4336], ["N", 0.5, 0.3333, 0.4336], ["N", 0.6667, 0.6667, 0.4336], ["N", 0.8333, 1.0, 0.4336], ["N", 0.6667, 0.1667, 0.4336], ["N", 0.8333, 0.5, 0.4336], ["N", 0.0, 0.8333, 0.4336], ["N", 1.0, 0.3333, 0.4336], ["Ga", 0.1667, 0.6667, 0.3954], ["Ga", 0.3333, 1.0, 0.3954], ["Ga", 0.1667, 0.1667, 0.3954], ["Ga", 0.3333, 0.5, 0.3954], ["Ga", 0.5, 0.8333, 0.3954], ["Ga", 0.5, 0.3333, 0.3954], ["Ga", 0.6667, 0.6667, 0.3954], ["Ga", 0.8333, 1.0, 0.3954], ["Ga", 0.6667, 0.1667, 0.3954], ["Ga", 0.8333, 0.5, 0.3954], ["Ga", 0.0, 0.8333, 0.3954], ["Ga", 1.0, 0.3333, 0.3954], ["N", 0.0, 0.5, 0.3829], ["N", 0.1667, 0.8333, 0.3829], ["N", 0.0, 0.0, 0.3829], ["N", 0.1667, 0.3333, 0.3829], ["N", 0.3333, 0.6667, 0.3829], ["N", 0.3333, 0.1667, 0.3829], ["N", 0.5, 0.5, 0.3829], ["N", 0.6667, 0.8333, 0.3829], ["N", 0.5, 0.0, 0.3829], ["N", 0.6667, 0.3333, 0.3829], ["N", 0.8333, 0.6667, 0.3829], ["N", 0.8333, 0.1667, 0.3829], ["Ga", 0.0, 0.5, 0.3448], ["Ga", 0.1667, 0.8333, 0.3448], ["Ga", 0.0, 0.0, 0.3448], ["Ga", 0.1667, 0.3333, 0.3448], ["Ga", 0.3333, 0.6667, 0.3448], ["Ga", 0.3333, 0.1667, 0.3448], ["Ga", 0.5, 0.5, 0.3448], ["Ga", 0.6667, 0.8333, 0.3448], ["Ga", 0.5, 0.0, 0.3448], ["Ga", 0.6667, 0.3333, 0.3448], ["Ga", 0.8333, 0.6667, 0.3448], ["Ga", 0.8333, 0.1667, 0.3448], ["N", 0.1667, 0.6667, 0.3323], ["N", 0.3333, 1.0, 0.3323], ["N", 0.1667, 0.1667, 0.3323], ["N", 0.3333, 0.5, 0.3323], ["N", 0.5, 0.8333, 0.3323], ["N", 0.5, 0.3333, 0.3323], ["N", 0.6667, 0.6667, 0.3323], ["N", 0.8333, 1.0, 0.3323], ["N", 0.6667, 0.1667, 0.3323], ["N", 0.8333, 0.5, 0.3323], ["N", 0.0, 0.8333, 0.3323], ["N", 1.0, 0.3333, 0.3323], ["H", 0.3333, 1.0, 0.3124], ["H", 0.1667, 0.1667, 0.3124], ["H", 0.3333, 0.5, 0.3124], ["H", 0.5, 0.8333, 0.3124], ["H", 0.6667, 0.6667, 0.3124], ["H", 0.6667, 0.1667, 0.3124], ["H", 0.8333, 0.5, 0.3124], ["H", 0.0, 0.8333, 0.3124], ["H", 1.0, 0.3333, 0.3124], ["Ga", 0.9981, 0.4971, 0.998], ["Ga", 0.1702, 0.8348, 0.0081], ["Ga", 0.9973, 0.0002, 0.0068], ["Ga", 0.1672, 0.3365, 0.001], ["Ga", 0.3355, 0.6674, 0.0008], ["Ga", 0.3332, 0.1694, 0.0001], ["Ga", 0.5039, 0.5017, 0.0019], ["Ga", 0.6618, 0.8299, 0.9995], ["Ga", 0.5031, 0.9995, 0.9971], ["Ga", 0.663, 0.33, 0.9952], ["Ga", 0.8338, 0.6683, 0.997], ["Ga", 0.8398, 0.1645, 0.9977], ["N", 0.1656, 0.6651, 0.0127], ["N", 0.3374, 0.0036, 0.0118], ["N", 0.1644, 0.1679, 0.0132], ["N", 0.3344, 0.5017, 0.0135], ["N", 0.4976, 0.8344, 0.0129], ["N", 0.5007, 0.3313, 0.0128], ["N", 0.671, 0.669, 0.0126], ["N", 0.8288, 0.9946, 0.0131], ["N", 0.6698, 0.1645, 0.0103], ["N", 0.8326, 0.5001, 0.0101], ["N", 0.002, 0.8343, 0.0131], ["N", 0.0003, 0.3343, 0.0124], ["Ga", 0.1662, 0.6633, 0.0515], ["Ga", 0.3374, 0.0033, 0.0511], ["Ga", 0.1682, 0.1687, 0.0516], ["Ga", 0.334, 0.5004, 0.0511], ["Ga", 0.4999, 0.8341, 0.0505], ["Ga", 0.502, 0.3336, 0.0504], ["Ga", 0.6677, 0.6675, 0.0504], ["Ga", 0.8302, 0.9997, 0.0513], ["Ga", 0.6674, 0.1672, 0.0489], ["Ga", 0.8322, 0.499, 0.0489], ["Ga", 0.9977, 0.8314, 0.0522], ["Ga", 0.9993, 0.3331, 0.0503], ["N", 0.0, 0.5, 0.0632], ["N", 0.1667, 0.8333, 0.0632], ["N", 0.0, 0.0, 0.0632], ["N", 0.1667, 0.3333, 0.0632], ["N", 0.3333, 0.6667, 0.0632], ["N", 0.3333, 0.1667, 0.0632], ["N", 0.5, 0.5, 0.0632], ["N", 0.6667, 0.8333, 0.0632], ["N", 0.5, 0.0, 0.0632], ["N", 0.6667, 0.3333, 0.0632], ["N", 0.8333, 0.6667, 0.0632], ["N", 0.8333, 0.1667, 0.0632], ["Ga", 0.0, 0.5, 0.1013], ["Ga", 0.1667, 0.8333, 0.1013], ["Ga", 0.0, 0.0, 0.1013], ["Ga", 0.1667, 0.3333, 0.1013], ["Ga", 0.3333, 0.6667, 0.1013], ["Ga", 0.3333, 0.1667, 0.1013], ["Ga", 0.5, 0.5, 0.1013], ["Ga", 0.6667, 0.8333, 0.1013], ["Ga", 0.5, 0.0, 0.1013], ["Ga", 0.6667, 0.3333, 0.1013], ["Ga", 0.8333, 0.6667, 0.1013], ["Ga", 0.8333, 0.1667, 0.1013], ["N", 0.1667, 0.6667, 0.1138], ["N", 0.3333, 1.0, 0.1138], ["N", 0.1667, 0.1667, 0.1138], ["N", 0.3333, 0.5, 0.1138], ["N", 0.5, 0.8333, 0.1138], ["N", 0.5, 0.3333, 0.1138], ["N", 0.6667, 0.6667, 0.1138], ["N", 0.8333, 1.0, 0.1138], ["N", 0.6667, 0.1667, 0.1138], ["N", 0.8333, 0.5, 0.1138], ["N", 0.0, 0.8333, 0.1138], ["N", 1.0, 0.3333, 0.1138], ["Ga", 0.1667, 0.6667, 0.152], ["Ga", 0.3333, 1.0, 0.152], ["Ga", 0.1667, 0.1667, 0.152], ["Ga", 0.3333, 0.5, 0.152], ["Ga", 0.5, 0.8333, 0.152], ["Ga", 0.5, 0.3333, 0.152], ["Ga", 0.6667, 0.6667, 0.152], ["Ga", 0.8333, 1.0, 0.152], ["Ga", 0.6667, 0.1667, 0.152], ["Ga", 0.8333, 0.5, 0.152], ["Ga", 0.0, 0.8333, 0.152], ["Ga", 1.0, 0.3333, 0.152], ["N", 0.0, 0.5, 0.1645], ["N", 0.1667, 0.8333, 0.1645], ["N", 0.0, 0.0, 0.1645], ["N", 0.1667, 0.3333, 0.1645], ["N", 0.3333, 0.6667, 0.1645], ["N", 0.3333, 0.1667, 0.1645], ["N", 0.5, 0.5, 0.1645], ["N", 0.6667, 0.8333, 0.1645], ["N", 0.5, 0.0, 0.1645], ["N", 0.6667, 0.3333, 0.1645], ["N", 0.8333, 0.6667, 0.1645], ["N", 0.8333, 0.1667, 0.1645], ["Ga", 0.0, 0.5, 0.2027], ["Ga", 0.1667, 0.8333, 0.2027], ["Ga", 0.0, 0.0, 0.2027], ["Ga", 0.1667, 0.3333, 0.2027], ["Ga", 0.3333, 0.6667, 0.2027], ["Ga", 0.3333, 0.1667, 0.2027], ["Ga", 0.5, 0.5, 0.2027], ["Ga", 0.6667, 0.8333, 0.2027], ["Ga", 0.5, 0.0, 0.2027], ["Ga", 0.6667, 0.3333, 0.2027], ["Ga", 0.8333, 0.6667, 0.2027], ["Ga", 0.8333, 0.1667, 0.2027], ["N", 0.1667, 0.6667, 0.2152], ["N", 0.3333, 1.0, 0.2152], ["N", 0.1667, 0.1667, 0.2152], ["N", 0.3333, 0.5, 0.2152], ["N", 0.5, 0.8333, 0.2152], ["N", 0.5, 0.3333, 0.2152], ["N", 0.6667, 0.6667, 0.2152], ["N", 0.8333, 1.0, 0.2152], ["N", 0.6667, 0.1667, 0.2152], ["N", 0.8333, 0.5, 0.2152], ["N", 0.0, 0.8333, 0.2152], ["N", 1.0, 0.3333, 0.2152], ["H", 0.3333, 1.0, 0.2351], ["H", 0.1667, 0.1667, 0.2351], ["H", 0.3333, 0.5, 0.2351], ["H", 0.5, 0.8333, 0.2351], ["H", 0.6667, 0.6667, 0.2351], ["H", 0.6667, 0.1667, 0.2351], ["H", 0.8333, 0.5, 0.2351], ["H", 0.0, 0.8333, 0.2351], ["H", 1.0, 0.3333, 0.2351], ["O", 0.3008, 0.1783, 0.9655], ["Ba", 0.6575, 0.6643, 0.9338], ["Ba", 0.6259, 0.7637, 0.8197], ["Al", 0.7699, 0.1307, 0.6575], ["Ba", 0.7736, 0.5549, 0.6826], ["Ba", 0.4432, 0.2221, 0.6498], ["O", 0.2642, 0.2174, 0.7679], ["O", 0.2348, 0.0692, 0.6788], ["Al", 0.4779, 0.8163, 0.9493], ["Al", 0.7947, 0.0203, 0.7585], ["Ba", 0.225, 0.7036, 0.6178], ["O", 0.8841, 0.0583, 0.7899], ["O", 0.0407, 0.5102, 0.9631], ["O", 0.6754, 0.6432, 0.6393], ["O", 0.814, 0.7, 0.5822], ["Ba", 0.4425, 0.3493, 0.8031], ["O", 0.0624, 0.6041, 0.8863], ["O", 0.2124, 0.3391, 0.5815], ["O", 0.1268, 0.3977, 0.8642], ["Ba", 0.4755, 0.9521, 0.7741], ["Ba", 0.8746, 0.1473, 0.8595], ["O", 0.1884, 0.4831, 0.9176], ["O", 0.2042, 0.8563, 0.5816], ["Al", 0.2578, 0.0538, 0.7656], ["Al", 0.1546, 0.0137, 0.875], ["Al", 0.1952, 0.1832, 0.5948], ["O", 0.3515, 0.6119, 0.6469], ["O", 0.8642, 0.7157, 0.963], ["O", 0.0359, 0.6709, 0.6482], ["O", 0.8407, 0.0265, 0.6455], ["O", 0.0223, 0.502, 0.5872], ["O", 0.653, 0.8498, 0.7594], ["Ba", 0.3987, 0.982, 0.6961], ["Ba", 0.0636, 0.7273, 0.9352], ["Al", 0.1877, 0.5071, 0.9506], ["O", 0.0305, 0.0403, 0.5855], ["Ba", 0.0658, 0.1572, 0.6941], ["O", 0.6172, 0.4637, 0.7685], ["Ba", 0.4245, 0.6207, 0.7426], ["Al", 0.5323, 0.8233, 0.8842], ["O", 0.3275, 0.667, 0.9637], ["O", 0.3276, 0.9861, 0.6275], ["O", 0.1063, 0.9812, 0.9085], ["O", 0.7992, 0.1383, 0.5834], ["O", 0.1141, 0.5578, 0.7761], ["Ba", 0.4568, 0.3326, 0.7277], ["Ba", 0.4476, 0.0319, 0.8477], ["O", 0.3651, 0.7593, 0.8657], ["O", 0.3956, 0.5479, 0.8085], ["Ba", 0.1278, 0.7148, 0.7409], ["O", 0.8914, 0.5468, 0.7249], ["O", 0.3563, 0.333, 0.9209], ["O", 0.5144, 0.7848, 0.918], ["Ba", 0.0038, 0.2909, 0.6169], ["Ba", 0.1889, 0.5601, 0.8254], ["O", 0.0034, 0.9931, 0.8582], ["Ba", 0.38, 0.101, 0.9241], ["O", 0.6191, 0.6257, 0.7111], ["O", 0.9181, 0.2878, 0.9012], ["O", 0.5055, 0.027, 0.5831], ["Ba", 0.0955, 0.3093, 0.7635], ["Ba", 0.8315, 0.5404, 0.6135], ["Ba", 0.0458, 0.9509, 0.8097], ["O", 0.5926, 0.3021, 0.691], ["Al", 0.2252, 0.7661, 0.8822], ["O", 0.6215, 0.0065, 0.8793], ["O", 0.1705, 0.8658, 0.8622], ["O", 0.5029, 0.6938, 0.5721], ["Ba", 0.0801, 0.9268, 0.6439], ["Ba", 0.7776, 0.2609, 0.7151], ["Ba", 0.7885, 0.7058, 0.7493], ["O", 0.3419, 0.7386, 0.7125], ["O", 0.8829, 0.3018, 0.8144], ["O", 0.7049, 0.1875, 0.63], ["Al", 0.6684, 0.1677, 0.5967], ["O", 0.9216, 0.2846, 0.6702], ["O", 0.2872, 0.8502, 0.9118], ["O", 0.4975, 0.4948, 0.9664], ["O", 0.7362, 0.1475, 0.766], ["O", 0.8857, 0.1503, 0.9644], ["O", 0.3307, 0.1552, 0.5823], ["O", 0.6426, 0.3048, 0.9607], ["O", 0.8398, 0.6979, 0.8185], ["Ba", 0.7645, 0.8743, 0.606], ["O", 0.2052, 0.367, 0.9648], ["O", 0.2188, 0.2225, 0.6277], ["O", 0.319, 0.1633, 0.8685], ["O", 0.4764, 0.9662, 0.9614], ["Al", 0.7847, 0.141, 0.7997], ["O", 0.3235, 0.0369, 0.7971], ["Ba", 0.7238, 0.1739, 0.9339], ["Ba", 0.0519, 0.1626, 0.9285], ["Al", 0.3547, 0.3489, 0.954], ["Ba", 0.8748, 0.7236, 0.8651], ["O", 0.6257, 0.8211, 0.9649], ["Al", 0.0662, 0.4455, 0.8922], ["Ba", 0.3568, 0.4307, 0.8786], ["O", 0.6325, 0.0184, 0.8156], ["O", 0.906, 0.0961, 0.7325], ["Ba", 0.4425, 0.5165, 0.6156], ["O", 0.0891, 0.9051, 0.7615], ["O", 0.2187, 0.3906, 0.7175], ["O", 0.3794, 0.0606, 0.7421], ["Al", 0.3429, 0.0087, 0.5942], ["Ba", 0.5874, 0.7725, 0.6758], ["O", 0.6692, 0.3175, 0.5844], ["Ba", 0.8504, 0.4802, 0.7888], ["Ba", 0.1655, 0.5333, 0.6827], ["O", 0.6147, 0.728, 0.8713], ["O", 0.6436, 0.0406, 0.6814]]}, "structure_after_r2scan": {"lattice_angstrom": [[9.567, 5.524, 0.0], [-9.567, 5.524, 0.0], [0.0, 0.0, 51.251]], "sites_fractional": [["Ga", 0.0024, 0.4976, 0.5524], ["Ga", 0.1696, 0.8316, 0.5471], ["Ga", 0.0012, 0.9972, 0.5496], ["Ga", 0.1658, 0.3311, 0.5464], ["Ga", 0.3466, 0.6656, 0.5462], ["Ga", 0.3343, 0.1688, 0.5461], ["Ga", 0.4991, 0.5168, 0.5461], ["Ga", 0.6532, 0.8183, 0.5436], ["Ga", 0.5007, 0.0056, 0.5465], ["Ga", 0.6687, 0.3356, 0.5491], ["Ga", 0.8351, 0.6707, 0.5483], ["Ga", 0.8283, 0.1602, 0.5481], ["N", 0.1723, 0.6626, 0.5367], ["N", 0.3354, 0.0033, 0.5341], ["N", 0.1647, 0.1631, 0.5345], ["N", 0.3277, 0.4953, 0.5327], ["N", 0.4994, 0.8405, 0.5337], ["N", 0.5018, 0.3423, 0.537], ["N", 0.6697, 0.6648, 0.5323], ["N", 0.8288, 0.9908, 0.5365], ["N", 0.667, 0.1692, 0.5345], ["N", 0.8377, 0.502, 0.5368], ["N", 0.0041, 0.8346, 0.5353], ["N", 0.996, 0.3288, 0.5363], ["Ga", 0.1664, 0.6649, 0.4979], ["Ga", 0.3334, 0.0002, 0.4965], ["Ga", 0.166, 0.1658, 0.4968], ["Ga", 0.3323, 0.4989, 0.4956], ["Ga", 0.4993, 0.8347, 0.4957], ["Ga", 0.5011, 0.3352, 0.4976], ["Ga", 0.6678, 0.6658, 0.4954], ["Ga", 0.834, 0.9996, 0.4974], ["Ga", 0.667, 0.1675, 0.4969], ["Ga", 0.8347, 0.5004, 0.4983], ["Ga", 0.0003, 0.8339, 0.4974], ["Ga", 0.9993, 0.3337, 0.4979], ["N", 0.0, 0.5, 0.4843], ["N", 0.1667, 0.8333, 0.4843], ["N", 0.0, 0.0, 0.4843], ["N", 0.1667, 0.3333, 0.4843], ["N", 0.3333, 0.6667, 0.4843], ["N", 0.3333, 0.1667, 0.4843], ["N", 0.5, 0.5, 0.4843], ["N", 0.6667, 0.8333, 0.4843], ["N", 0.5, 0.0, 0.4843], ["N", 0.6667, 0.3333, 0.4843], ["N", 0.8333, 0.6667, 0.4843], ["N", 0.8333, 0.1667, 0.4843], ["Ga", 0.0, 0.5, 0.4461], ["Ga", 0.1667, 0.8333, 0.4461], ["Ga", 0.0, 0.0, 0.4461], ["Ga", 0.1667, 0.3333, 0.4461], ["Ga", 0.3333, 0.6667, 0.4461], ["Ga", 0.3333, 0.1667, 0.4461], ["Ga", 0.5, 0.5, 0.4461], ["Ga", 0.6667, 0.8333, 0.4461], ["Ga", 0.5, 0.0, 0.4461], ["Ga", 0.6667, 0.3333, 0.4461], ["Ga", 0.8333, 0.6667, 0.4461], ["Ga", 0.8333, 0.1667, 0.4461], ["N", 0.1667, 0.6667, 0.4336], ["N", 0.3333, 1.0, 0.4336], ["N", 0.1667, 0.1667, 0.4336], ["N", 0.3333, 0.5, 0.4336], ["N", 0.5, 0.8333, 0.4336], ["N", 0.5, 0.3333, 0.4336], ["N", 0.6667, 0.6667, 0.4336], ["N", 0.8333, 1.0, 0.4336], ["N", 0.6667, 0.1667, 0.4336], ["N", 0.8333, 0.5, 0.4336], ["N", 0.0, 0.8333, 0.4336], ["N", 1.0, 0.3333, 0.4336], ["Ga", 0.1667, 0.6667, 0.3954], ["Ga", 0.3333, 1.0, 0.3954], ["Ga", 0.1667, 0.1667, 0.3954], ["Ga", 0.3333, 0.5, 0.3954], ["Ga", 0.5, 0.8333, 0.3954], ["Ga", 0.5, 0.3333, 0.3954], ["Ga", 0.6667, 0.6667, 0.3954], ["Ga", 0.8333, 1.0, 0.3954], ["Ga", 0.6667, 0.1667, 0.3954], ["Ga", 0.8333, 0.5, 0.3954], ["Ga", 0.0, 0.8333, 0.3954], ["Ga", 1.0, 0.3333, 0.3954], ["N", 0.0, 0.5, 0.3829], ["N", 0.1667, 0.8333, 0.3829], ["N", 0.0, 0.0, 0.3829], ["N", 0.1667, 0.3333, 0.3829], ["N", 0.3333, 0.6667, 0.3829], ["N", 0.3333, 0.1667, 0.3829], ["N", 0.5, 0.5, 0.3829], ["N", 0.6667, 0.8333, 0.3829], ["N", 0.5, 0.0, 0.3829], ["N", 0.6667, 0.3333, 0.3829], ["N", 0.8333, 0.6667, 0.3829], ["N", 0.8333, 0.1667, 0.3829], ["Ga", 0.0, 0.5, 0.3448], ["Ga", 0.1667, 0.8333, 0.3448], ["Ga", 0.0, 0.0, 0.3448], ["Ga", 0.1667, 0.3333, 0.3448], ["Ga", 0.3333, 0.6667, 0.3448], ["Ga", 0.3333, 0.1667, 0.3448], ["Ga", 0.5, 0.5, 0.3448], ["Ga", 0.6667, 0.8333, 0.3448], ["Ga", 0.5, 0.0, 0.3448], ["Ga", 0.6667, 0.3333, 0.3448], ["Ga", 0.8333, 0.6667, 0.3448], ["Ga", 0.8333, 0.1667, 0.3448], ["N", 0.1667, 0.6667, 0.3323], ["N", 0.3333, 1.0, 0.3323], ["N", 0.1667, 0.1667, 0.3323], ["N", 0.3333, 0.5, 0.3323], ["N", 0.5, 0.8333, 0.3323], ["N", 0.5, 0.3333, 0.3323], ["N", 0.6667, 0.6667, 0.3323], ["N", 0.8333, 1.0, 0.3323], ["N", 0.6667, 0.1667, 0.3323], ["N", 0.8333, 0.5, 0.3323], ["N", 0.0, 0.8333, 0.3323], ["N", 1.0, 0.3333, 0.3323], ["H", 0.3333, 1.0, 0.3124], ["H", 0.1667, 0.1667, 0.3124], ["H", 0.3333, 0.5, 0.3124], ["H", 0.5, 0.8333, 0.3124], ["H", 0.6667, 0.6667, 0.3124], ["H", 0.6667, 0.1667, 0.3124], ["H", 0.8333, 0.5, 0.3124], ["H", 0.0, 0.8333, 0.3124], ["H", 1.0, 0.3333, 0.3124], ["Ga", 0.0013, 0.4989, 0.9997], ["Ga", 0.1709, 0.8361, 0.0069], ["Ga", 0.9983, 0.002, 0.0057], ["Ga", 0.1692, 0.3386, 0.9999], ["Ga", 0.3374, 0.6687, 0.0014], ["Ga", 0.3365, 0.1728, 0.9997], ["Ga", 0.5051, 0.5031, 0.0017], ["Ga", 0.6641, 0.8328, 0.9996], ["Ga", 0.5031, 0.0021, 0.9983], ["Ga", 0.6712, 0.3378, 0.9954], ["Ga", 0.8332, 0.6704, 0.9971], ["Ga", 0.8378, 0.1666, 0.9973], ["N", 0.169, 0.6685, 0.0132], ["N", 0.3369, 0.0057, 0.0121], ["N", 0.1663, 0.1699, 0.0125], ["N", 0.3351, 0.5021, 0.0135], ["N", 0.4993, 0.8363, 0.0133], ["N", 0.5045, 0.3339, 0.0126], ["N", 0.6709, 0.6707, 0.0128], ["N", 0.8309, 0.9978, 0.0129], ["N", 0.6702, 0.1683, 0.0107], ["N", 0.8373, 0.5055, 0.011], ["N", 0.003, 0.8363, 0.0128], ["N", 0.0018, 0.3335, 0.0125], ["Ga", 0.1666, 0.6645, 0.0515], ["Ga", 0.3369, 0.0032, 0.0509], ["Ga", 0.1681, 0.1689, 0.051], ["Ga", 0.3339, 0.5002, 0.051], ["Ga", 0.5001, 0.8343, 0.0506], ["Ga", 0.5023, 0.3339, 0.0501], ["Ga", 0.6675, 0.6676, 0.0504], ["Ga", 0.8307, 1.0, 0.0509], ["Ga", 0.6677, 0.1678, 0.049], ["Ga", 0.8326, 0.4999, 0.0493], ["Ga", 0.998, 0.8319, 0.0516], ["Ga", 0.9997, 0.3327, 0.0502], ["N", 0.0, 0.5, 0.0632], ["N", 0.1667, 0.8333, 0.0632], ["N", 0.0, 0.0, 0.0632], ["N", 0.1667, 0.3333, 0.0632], ["N", 0.3333, 0.6667, 0.0632], ["N", 0.3333, 0.1667, 0.0632], ["N", 0.5, 0.5, 0.0632], ["N", 0.6667, 0.8333, 0.0632], ["N", 0.5, 0.0, 0.0632], ["N", 0.6667, 0.3333, 0.0632], ["N", 0.8333, 0.6667, 0.0632], ["N", 0.8333, 0.1667, 0.0632], ["Ga", 0.0, 0.5, 0.1013], ["Ga", 0.1667, 0.8333, 0.1013], ["Ga", 0.0, 0.0, 0.1013], ["Ga", 0.1667, 0.3333, 0.1013], ["Ga", 0.3333, 0.6667, 0.1013], ["Ga", 0.3333, 0.1667, 0.1013], ["Ga", 0.5, 0.5, 0.1013], ["Ga", 0.6667, 0.8333, 0.1013], ["Ga", 0.5, 0.0, 0.1013], ["Ga", 0.6667, 0.3333, 0.1013], ["Ga", 0.8333, 0.6667, 0.1013], ["Ga", 0.8333, 0.1667, 0.1013], ["N", 0.1667, 0.6667, 0.1138], ["N", 0.3333, 1.0, 0.1138], ["N", 0.1667, 0.1667, 0.1138], ["N", 0.3333, 0.5, 0.1138], ["N", 0.5, 0.8333, 0.1138], ["N", 0.5, 0.3333, 0.1138], ["N", 0.6667, 0.6667, 0.1138], ["N", 0.8333, 1.0, 0.1138], ["N", 0.6667, 0.1667, 0.1138], ["N", 0.8333, 0.5, 0.1138], ["N", 0.0, 0.8333, 0.1138], ["N", 1.0, 0.3333, 0.1138], ["Ga", 0.1667, 0.6667, 0.152], ["Ga", 0.3333, 1.0, 0.152], ["Ga", 0.1667, 0.1667, 0.152], ["Ga", 0.3333, 0.5, 0.152], ["Ga", 0.5, 0.8333, 0.152], ["Ga", 0.5, 0.3333, 0.152], ["Ga", 0.6667, 0.6667, 0.152], ["Ga", 0.8333, 1.0, 0.152], ["Ga", 0.6667, 0.1667, 0.152], ["Ga", 0.8333, 0.5, 0.152], ["Ga", 0.0, 0.8333, 0.152], ["Ga", 1.0, 0.3333, 0.152], ["N", 0.0, 0.5, 0.1645], ["N", 0.1667, 0.8333, 0.1645], ["N", 0.0, 0.0, 0.1645], ["N", 0.1667, 0.3333, 0.1645], ["N", 0.3333, 0.6667, 0.1645], ["N", 0.3333, 0.1667, 0.1645], ["N", 0.5, 0.5, 0.1645], ["N", 0.6667, 0.8333, 0.1645], ["N", 0.5, 0.0, 0.1645], ["N", 0.6667, 0.3333, 0.1645], ["N", 0.8333, 0.6667, 0.1645], ["N", 0.8333, 0.1667, 0.1645], ["Ga", 0.0, 0.5, 0.2027], ["Ga", 0.1667, 0.8333, 0.2027], ["Ga", 0.0, 0.0, 0.2027], ["Ga", 0.1667, 0.3333, 0.2027], ["Ga", 0.3333, 0.6667, 0.2027], ["Ga", 0.3333, 0.1667, 0.2027], ["Ga", 0.5, 0.5, 0.2027], ["Ga", 0.6667, 0.8333, 0.2027], ["Ga", 0.5, 0.0, 0.2027], ["Ga", 0.6667, 0.3333, 0.2027], ["Ga", 0.8333, 0.6667, 0.2027], ["Ga", 0.8333, 0.1667, 0.2027], ["N", 0.1667, 0.6667, 0.2152], ["N", 0.3333, 1.0, 0.2152], ["N", 0.1667, 0.1667, 0.2152], ["N", 0.3333, 0.5, 0.2152], ["N", 0.5, 0.8333, 0.2152], ["N", 0.5, 0.3333, 0.2152], ["N", 0.6667, 0.6667, 0.2152], ["N", 0.8333, 1.0, 0.2152], ["N", 0.6667, 0.1667, 0.2152], ["N", 0.8333, 0.5, 0.2152], ["N", 0.0, 0.8333, 0.2152], ["N", 1.0, 0.3333, 0.2152], ["H", 0.3333, 1.0, 0.2351], ["H", 0.1667, 0.1667, 0.2351], ["H", 0.3333, 0.5, 0.2351], ["H", 0.5, 0.8333, 0.2351], ["H", 0.6667, 0.6667, 0.2351], ["H", 0.6667, 0.1667, 0.2351], ["H", 0.8333, 0.5, 0.2351], ["H", 0.0, 0.8333, 0.2351], ["H", 1.0, 0.3333, 0.2351], ["O", 0.3126, 0.1855, 0.9649], ["Ba", 0.6442, 0.6697, 0.9324], ["Ba", 0.6028, 0.7486, 0.8164], ["Al", 0.7496, 0.1083, 0.6584], ["Ba", 0.7567, 0.5495, 0.6823], ["Ba", 0.4259, 0.2197, 0.6508], ["O", 0.2199, 0.1902, 0.7682], ["O", 0.2188, 0.0753, 0.6801], ["Al", 0.4782, 0.8241, 0.9513], ["Al", 0.7654, 0.0075, 0.7616], ["Ba", 0.186, 0.6962, 0.6214], ["O", 0.8425, 0.0536, 0.7944], ["O", 0.0491, 0.5105, 0.9654], ["O", 0.6377, 0.6232, 0.6376], ["O", 0.81, 0.6972, 0.5819], ["Ba", 0.4005, 0.3226, 0.8021], ["O", 0.0346, 0.5953, 0.882], ["O", 0.2014, 0.3323, 0.5813], ["O", 0.1137, 0.3959, 0.8631], ["Ba", 0.4295, 0.9209, 0.7685], ["Ba", 0.8504, 0.1474, 0.8587], ["O", 0.1708, 0.4878, 0.917], ["O", 0.2008, 0.8482, 0.5818], ["Al", 0.2163, 0.0294, 0.763], ["Al", 0.141, 0.0373, 0.8704], ["Al", 0.1833, 0.1764, 0.5946], ["O", 0.3143, 0.6069, 0.6503], ["O", 0.8548, 0.7188, 0.9632], ["O", 0.9936, 0.6722, 0.6493], ["O", 0.8184, 0.0002, 0.6471], ["O", 0.0098, 0.4948, 0.5879], ["O", 0.6395, 0.83, 0.7623], ["Ba", 0.3611, 0.9564, 0.6945], ["Ba", 0.9658, 0.621, 0.9335], ["Al", 0.1943, 0.5163, 0.9502], ["O", 0.02, 0.0327, 0.5854], ["Ba", 0.0394, 0.146, 0.6982], ["O", 0.5902, 0.4499, 0.7689], ["Ba", 0.4047, 0.6015, 0.7437], ["Al", 0.5127, 0.8285, 0.8849], ["O", 0.3351, 0.6687, 0.9646], ["O", 0.3098, 0.9797, 0.6286], ["O", 0.1125, 0.0418, 0.904], ["O", 0.7895, 0.1282, 0.5832], ["O", 0.0523, 0.5301, 0.7843], ["Ba", 0.4218, 0.3106, 0.7265], ["Ba", 0.4243, 0.025, 0.8453], ["O", 0.3392, 0.7692, 0.8708], ["O", 0.3657, 0.5347, 0.8051], ["Ba", 0.0862, 0.6829, 0.746], ["O", 0.8995, 0.5163, 0.717], ["O", 0.3757, 0.3525, 0.9194], ["O", 0.5076, 0.8043, 0.9192], ["Ba", 0.987, 0.28, 0.6185], ["Ba", 0.1902, 0.5823, 0.8268], ["O", 0.9802, 0.9931, 0.8548], ["Ba", 0.3297, 0.0626, 0.9231], ["O", 0.5959, 0.6145, 0.7112], ["O", 0.9011, 0.2992, 0.901], ["O", 0.4959, 0.0196, 0.5838], ["Ba", 0.0622, 0.3013, 0.7664], ["Ba", 0.8012, 0.5308, 0.6141], ["Ba", 0.0164, 0.949, 0.807], ["O", 0.5712, 0.2948, 0.6913], ["Al", 0.1895, 0.7639, 0.8853], ["O", 0.6, 0.0116, 0.8798], ["O", 0.1586, 0.8817, 0.866], ["O", 0.4944, 0.6625, 0.571], ["Ba", 0.0576, 0.937, 0.6448], ["Ba", 0.7436, 0.24, 0.7158], ["Ba", 0.7617, 0.6913, 0.7491], ["O", 0.3092, 0.7343, 0.7207], ["O", 0.7712, 0.2539, 0.8206], ["O", 0.6954, 0.171, 0.6302], ["Al", 0.6599, 0.1581, 0.597], ["O", 0.9015, 0.2598, 0.6714], ["O", 0.1983, 0.8042, 0.9186], ["O", 0.4998, 0.497, 0.9665], ["O", 0.6857, 0.1177, 0.7671], ["O", 0.87, 0.1508, 0.9636], ["O", 0.3197, 0.1467, 0.583], ["O", 0.685, 0.3404, 0.9607], ["O", 0.8165, 0.6935, 0.8201], ["Ba", 0.743, 0.8576, 0.606], ["O", 0.2104, 0.372, 0.9635], ["O", 0.2007, 0.2159, 0.6274], ["O", 0.2976, 0.1795, 0.8578], ["O", 0.4738, 0.9721, 0.9629], ["Al", 0.7133, 0.1066, 0.8015], ["O", 0.2795, 0.0003, 0.7937], ["Ba", 0.6987, 0.1659, 0.9324], ["Ba", 0.0392, 0.1881, 0.927], ["Al", 0.3608, 0.3524, 0.9524], ["Ba", 0.857, 0.7378, 0.8659], ["O", 0.6277, 0.8277, 0.9652], ["Al", 0.0531, 0.4479, 0.8901], ["Ba", 0.3496, 0.4291, 0.876], ["O", 0.5608, 0.9604, 0.8131], ["O", 0.8822, 0.0907, 0.7368], ["Ba", 0.3982, 0.5051, 0.6179], ["O", 0.045, 0.8849, 0.7583], ["O", 0.1864, 0.3834, 0.7211], ["O", 0.3404, 0.0466, 0.7392], ["Al", 0.3328, 0.0009, 0.5954], ["Ba", 0.561, 0.7561, 0.6752], ["O", 0.6628, 0.3083, 0.5846], ["Ba", 0.8056, 0.4684, 0.7974], ["Ba", 0.1182, 0.5164, 0.6881], ["O", 0.5882, 0.7276, 0.8722], ["O", 0.6163, 0.02, 0.6813]]}, "definitions": "The barrier for holes is the channel's valence edge less the insulator's, and that for electrons is the insulator's conduction edge less the channel's. By our own rule, the glass's valence edge passes over one filled level for every 20 anions, which in oxides usually puts it 0.2 to 0.7 eV under the highest, and with nitrogen can put it further. Its conduction edge passes over up to as many empty levels that are spread over fewer than ten atoms.", "run_times": ["r²SCAN and HSE06 on the channel's crystal (4 atoms): 11 s on 16 vCPUs (Intel Xeon).", "melt, quench and vibrations of the glass with PET-MAD, 6 runs (99 atoms): 1,815 to 1,906 s each on 4 vCPUs (AMD EPYC).", "r²SCAN relaxation of the glass in the DFT code, 6 runs (99 atoms): 139 to 745 s each on 16 vCPUs (AMD EPYC, Intel Xeon).", "levels of the glass in the DFT code, once with HSE06 and twice with dielectric-dependent PBE0, 6 runs (99 atoms): 243 to 497 s each on 16 vCPUs (AMD EPYC, Intel Xeon).", "melt and quench of the insulator on the channel with PET-MAD, 10 runs (278 atoms): 665 to 1,303 s each on 16 vCPUs (AMD EPYC, Intel Xeon).", "r²SCAN relaxation of the stack in the DFT code, 10 runs (368 atoms): 548 to 1,265 s each on 16 vCPUs (AMD EPYC, Intel Xeon)."]}